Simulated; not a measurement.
{"formula": "Cs2Rb2CdSb2", "space_group": "R-3m", "property": "refractive index and optical absorption", "method": {"name": "r²SCAN+rVV10 by independent particles, moved to HSE06's gap, without excitons, local fields, phonons or spin–orbit coupling", "program": "dft", "known_error": "In our tests on 54 crystals with direct gaps over 1.2 eV, it missed the refractive index measured below the gap by 3% on average, while Abbe numbers were about a quarter too high, and absorption near the edge was often only half the measured."}, "notes": ["If p, d or f levels of Sb form a band edge, spin–orbit coupling mixes them, which can brighten a weak or forbidden transition, though not one that parity forbids, and can shrink the spread between polarisations.", "The onsets share the error of HSE06's gap. In our tests on 150 semiconductors to which it gave 1 to 4 eV, HSE06 missed the measured gap by 0.3 eV on average, and was up to about 1 eV too narrow in ionic ones.", "The remaining notes are on the crystal's structure and ground state.", "Without spin–orbit coupling, a narrow gap in r²SCAN+rVV10 of a compound of Sb, Te, Hg or Tl can be too wide as well as too narrow."], "caution": "Some of these results are doubtful; see the notes after them.", "structure": {"cell": {"a": 6.315, "c": 31.448}, "sites": [["Cs", "6c", 0, 0, 0.206], ["Rb", "6c", 0, 0, 0.381], ["Cd", "3a", 0, 0, 0], ["Sb", "6c", 0, 0, 0.0842]], "relaxed_in": "r²SCAN+rVV10", "starting_structure": "a calculated one from the Open Quantum Materials Database"}, "values": {"refractive_index_at_long_wavelengths": 2.36, "electronic_permittivity": 5.59, "refractive_index_at_589_nm": 3.18, "refractive_index_at_589_nm_by_polarisation": {"across c": 2.67, "along c": 4.01}, "birefringence_at_long_wavelengths": 0.574, "birefringence_at_589_nm": 1.344, "abbe_number": null, "onset_of_direct_absorption_at_1_per_μm_eV": 2.01, "onset_above_band_gap_eV": 0.74, "onset_of_direct_absorption_at_10_per_μm_eV": 2.28, "direct_absorption_at_589_nm_per_μm": 3.0, "efficiency_of_an_ideal_solar_cell_0.5_μm_thick_by_direct_absorption_percent": 14.7}, "ground_state": {"method": "r²SCAN+rVV10", "program": "dft", "energy_above_hull_meV_per_atom": 7, "magnetic_order": "none"}, "notes_on_the_results": {"notes": ["Every transition is moved up by 0.31 eV, which makes the least direct gap 1.45 eV, as in HSE06. The band gap in HSE06 is 1.27 eV, and without phonons nothing is absorbed between the two.", "The transition across r²SCAN+rVV10's least direct gap, at Γ, is forbidden or nearly so: its Kane energy 2|p|²/m is under 0.01 eV. The first transition at that point whose mean Kane energy is 1 eV or more lies 0.57 eV higher.", "Direct absorption that is under 1 per μm, but can still matter in a thick piece, begins at the least direct gap of 1.45 eV.", "Some polarisation reaches 1 per μm at 1.99 eV, and at 2.12 eV all of them do, a spread of 0.14 eV. By axis, it is first reached at 1.99 eV across c and 2.12 eV along c.", "Up to 8 eV, the mean ε₂, smoothed by 0.1 eV, has peaks of 8.4 at 2.5 eV, 9.3 at 3.8 eV and 4.4 at 4.9 eV.", "Light of 589 nm lies above the direct gap, so the index there is the real part of a complex one, which we haven't tested and which can change fast with the wavelength. The mean index rises by 0.2310 from 656 to 486 nm, for an Abbe number of 9.5, which doesn't count, since the crystal absorbs at or near those wavelengths.", "Sunlight (AM1.5G) offers 36.7 mA/cm² above the band gap of 1.27 eV, of which a film 500 nm thick on a mirror, with no reflection at its front, absorbs 16.7 by direct transitions. With only the radiative loss of a perfect absorber with that gap, a film's efficiency would be 14.7%.", "Spin–orbit coupling, which is left out, narrows the least direct gap by 0.18 eV, and may move the onsets by as much. The absorption at 589 nm could then be much stronger."]}, "run_times": {"this_property": ["HSE06 single point with band energies (7 atoms, 49 k-points, bands at 3 k-points): 24 s on 16 vCPUs (Intel Xeon).", "r²SCAN+rVV10 single point with independent-particle optics (7 atoms, 108 k-points, 102 bands, k·p interpolation between the k-points): 31 s on 4 vCPUs (AMD EPYC).", "r²SCAN+rVV10 single point with independent-particle optics (7 atoms, 108 k-points, 1 k-point for the optics, 15 empty bands): 29 s on 4 vCPUs (Intel Xeon).", "Together these used 10 vCPU-minutes."]}}